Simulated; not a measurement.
{"formula": "Zr3OsCu", "space_group": "Cmcm", "property": "electric field gradients and quadrupole couplings", "method": {"name": "r²SCAN", "program": "dft", "known_error": "These runs use's own PAW data, which differ from the ground state's."}, "notes": ["The gradients are for atoms at rest. Vzz is the tensor's principal value of largest size. A coupling is the size of eQVzz/h, for the isotope's tabulated quadrupole moment Q (Stone, IAEA, INDC(NDS)-0833, 2021). A site's number counts its element's sites in the structure's order.", "Spin–orbit coupling is left out, which can move the gradients at and beside Os. In our tests it moved some heavy elements' by next to nothing, and Bi's in Bi₂Se₃ by over half.", "We haven't compared a gradient at Os with measurement, so the known error doesn't cover it."], "caution": "Some of these results are doubtful; see the notes after them.", "values": {"sites": {"Zr1": {"Vzz_1e21_V_per_m2": -2.69, "asymmetry": 0.34, "isotope": "91Zr", "quadrupole_coupling_size_MHz": 11.4, "highest_NQR_line_MHz": 3.36}, "Zr2": {"Vzz_1e21_V_per_m2": 1.01, "asymmetry": 0.34, "isotope": "91Zr", "quadrupole_coupling_size_MHz": 4.3, "highest_NQR_line_MHz": 1.26}, "Zr3": {"Vzz_1e21_V_per_m2": 1.48, "asymmetry": 0.67, "isotope": "91Zr", "quadrupole_coupling_size_MHz": 6.3, "highest_NQR_line_MHz": 1.76}, "Os": {"Vzz_1e21_V_per_m2": -5.47, "asymmetry": 0.7, "Vzz_axis": "along b", "isotope": "189Os", "quadrupole_coupling_size_MHz": 114, "highest_NQR_line_MHz": 61.4}, "Cu": {"Vzz_1e21_V_per_m2": -1.75, "asymmetry": 0.08, "isotope": "63Cu", "quadrupole_coupling_size_MHz": 9.29, "highest_NQR_line_MHz": 4.65}}}, "structure": {"cell": {"a": 4.623, "b": 17.308, "c": 4.642}, "sites": [["Zr", "4c", 0, 0.061, 0.25], ["Zr", "4c", 0, 0.2501, 0.25], ["Zr", "4c", 0, 0.4382, 0.25], ["Os", "4c", 0, 0.8427, 0.25], ["Cu", "4c", 0, 0.6555, 0.25]], "relaxed_in": "r²SCAN", "starting_structure": "a calculated one from the Alexandria database"}, "ground_state": {"method": "r²SCAN", "program": "dft", "energy_above_hull_meV_per_atom": 14, "magnetic_order": "none"}, "notes_on_the_results": {"notes": ["By Löwdin's projections in the DFT code, Os's d orbitals hold 7.13 electrons, and dxy + dx²−y² − (dxz + dyz)/2 − dz² is +0.02, with z along the axis of Vzz. These counts move charge from anions to cations, so they compare only between sites with like neighbours, and to about 0.03 electron. A positive imbalance makes Vzz more positive, but uneven p orbitals, which aren't counted, often outweigh it.", "At Zr1, Zr2, Zr3 and Cu, a coarser mesh of k-points may change the gradient by up to a quarter, or by 0.04 × 10²¹ V/m² where it is small."]}, "run_times": {"this_property": ["r²SCAN single point with electric field gradients (10 atoms, 2,160 k-points): 84 s on 4 vCPUs (Intel Xeon).", "r²SCAN single point with electric field gradients on a coarser k-mesh as a check (10 atoms, 1,080 k-points): 43 s on 4 vCPUs (Intel Xeon).", "r²SCAN single point (10 atoms, 540 k-points): 21 s on 4 vCPUs (AMD EPYC).", "Together these used 9.9 vCPU-minutes."]}}